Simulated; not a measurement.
{"series": "Core levels of the products of the adsorption of the methylchlorosilanes on bare β-Ga₂O₃(010)", "what_changes": "the number of Cl", "about": "These values are gathered from the members' own records, and the series may have further members that aren't given here. A pair of members is compared in the methods that have both. The methods disagree on it if two put it in opposite orders, each by more than any stated margin, and it's otherwise too close to tell if one is within that margin. Signs are counted likewise. A percentage is null where the mean size is within the margin. Agreement between methods doesn't show that they're right.", "quantities": [{"quantity": "Si 2p3/2 binding energy from the clean face's vacuum level, in eV", "methods_and_checks": ["Plane-wave PAW DFT in VASP 6.6.1, as the difference of total energies with and without a core hole, corrected on a surface for the hole's periodic images. Each functional takes the same structure, which r²SCAN+rVV10 in our DFT code relaxed, mostly from a learned potential's proposal. Each element's binding energies are tied to one measured line, so the functionals' agreement on their size shows little, and it's their changes between members that test them. The runs have a frozen core, and on our test molecules r²SCAN's 2p shifts of Al, Si, P and S were on average 6 to 7% larger than all-electron PySCF's, by up to 0.6 eV, and some metals' were off by as large a share or more. A small shift whose initial- and final-state parts nearly cancel can be off by a larger one. A member with unlike atoms of an element gives the sort that its note names. Unless the quantity names an element, that atom can be of another element from one member to the next, as the one that binds comes first. Outside metals each face has its own zero, its vacuum level, so a change of binding energy between faces includes that of their potentials, and spectra wouldn't show it as it stands. Members can differ in their site and coverage, and their own records have the known errors."], "members": [{"member": "SiMe3Cl", "note": "2p3/2 of Si in C3H9Si, bonded to 3 C, and to O of the surface; its sort is unchecked against measurements", "r²SCAN": 106.85, "HSE06": 106.88, "PBEsol": 106.76}, {"member": "SiCl4", "note": "2p3/2 of Si in Cl2Si, bonded to 2 Cl, and to 2 O of the surface; its sort is unchecked against measurements", "r²SCAN": 108.72, "HSE06": 108.78, "PBEsol": 108.48}], "agreement": {"margin": 0.1, "all methods": {"on_each_member's_sign": {"agree": 2, "disagree": 0}, "on_each_pair's_order": {"agree": 1, "disagree": 0}}, "HSE06 against r²SCAN": {"on_each_member's_sign": {"agree": 2, "disagree": 0}, "on_each_pair's_order": {"agree": 1, "disagree": 0}, "mean_difference": 0.045, "mean_absolute_difference_as_percent_of_the_mean_size": 0.0, "mean_absolute_difference_in_changes_between_members_as_percent_of_their_mean_size": 1.6}, "PBEsol against r²SCAN": {"on_each_member's_sign": {"agree": 2, "disagree": 0}, "on_each_pair's_order": {"agree": 1, "disagree": 0}, "mean_difference": -0.165, "mean_absolute_difference_as_percent_of_the_mean_size": 0.2, "mean_absolute_difference_in_changes_between_members_as_percent_of_their_mean_size": 8.0}}}, {"quantity": "shift of the named atom's line from the free molecule's, in eV", "methods_and_checks": ["Plane-wave PAW DFT in VASP 6.6.1, as the difference of total energies with and without a core hole, corrected on a surface for the hole's periodic images. Each functional takes the same structure, which r²SCAN+rVV10 in our DFT code relaxed, mostly from a learned potential's proposal. Each element's binding energies are tied to one measured line, so the functionals' agreement on their size shows little, and it's their changes between members that test them. The runs have a frozen core, and on our test molecules r²SCAN's 2p shifts of Al, Si, P and S were on average 6 to 7% larger than all-electron PySCF's, by up to 0.6 eV, and some metals' were off by as large a share or more. A small shift whose initial- and final-state parts nearly cancel can be off by a larger one. A member with unlike atoms of an element gives the sort that its note names. Unless the quantity names an element, that atom can be of another element from one member to the next, as the one that binds comes first. Outside metals each face has its own zero, its vacuum level, so a change of binding energy between faces includes that of their potentials, and spectra wouldn't show it as it stands. Members can differ in their site and coverage, and their own records have the known errors."], "members": [{"member": "SiMe3Cl", "note": "2p3/2 of Si in C3H9Si, bonded to 3 C, and to O of the surface; counted from free SiMe3Cl's Si bonded to 3 C and Cl; its sort is unchecked against measurements", "r²SCAN": -0.07, "HSE06": -0.07, "PBEsol": -0.14}, {"member": "SiCl4", "note": "2p3/2 of Si in Cl2Si, bonded to 2 Cl, and to 2 O of the surface; counted from free SiCl4's Si bonded to 4 Cl; its sort is unchecked against measurements", "r²SCAN": -1.48, "HSE06": -1.5, "PBEsol": -1.51}], "agreement": {"margin": 0.1, "all methods": {"on_each_member's_sign": {"agree": 1, "disagree": 0, "too_close_to_tell": 1}, "on_each_pair's_order": {"agree": 1, "disagree": 0}}, "HSE06 against r²SCAN": {"on_each_member's_sign": {"agree": 1, "disagree": 0, "too_close_to_tell": 1}, "on_each_pair's_order": {"agree": 1, "disagree": 0}, "mean_difference": -0.01, "mean_absolute_difference_as_percent_of_the_mean_size": 1.3, "mean_absolute_difference_in_changes_between_members_as_percent_of_their_mean_size": 1.4}, "PBEsol against r²SCAN": {"on_each_member's_sign": {"agree": 1, "disagree": 0, "too_close_to_tell": 1}, "on_each_pair's_order": {"agree": 1, "disagree": 0}, "mean_difference": -0.05, "mean_absolute_difference_as_percent_of_the_mean_size": 6.5, "mean_absolute_difference_in_changes_between_members_as_percent_of_their_mean_size": 2.8}}}, {"quantity": "Cl 2p3/2 binding energy from the clean face's vacuum level, in eV", "methods_and_checks": ["Plane-wave PAW DFT in VASP 6.6.1, as the difference of total energies with and without a core hole, corrected on a surface for the hole's periodic images. Each functional takes the same structure, which r²SCAN+rVV10 in our DFT code relaxed, mostly from a learned potential's proposal. Each element's binding energies are tied to one measured line, so the functionals' agreement on their size shows little, and it's their changes between members that test them. The runs have a frozen core, and on our test molecules r²SCAN's 2p shifts of Al, Si, P and S were on average 6 to 7% larger than all-electron PySCF's, by up to 0.6 eV, and some metals' were off by as large a share or more. A small shift whose initial- and final-state parts nearly cancel can be off by a larger one. A member with unlike atoms of an element gives the sort that its note names. Unless the quantity names an element, that atom can be of another element from one member to the next, as the one that binds comes first. Outside metals each face has its own zero, its vacuum level, so a change of binding energy between faces includes that of their potentials, and spectra wouldn't show it as it stands. Members can differ in their site and coverage, and their own records have the known errors."], "members": [{"member": "SiMe3Cl", "note": "2p3/2 of Cl, bonded to 2 Ga of the surface; its sort is unchecked against measurements", "r²SCAN": 205.37, "HSE06": 205.37, "PBEsol": 205.35}, {"member": "SiCl4", "note": "2p3/2 of Cl, bonded to 2 Ga of the surface; its sort is unchecked against measurements", "r²SCAN": 205.41, "HSE06": 205.43, "PBEsol": 205.38}], "agreement": {"margin": 0.1, "all methods": {"on_each_member's_sign": {"agree": 2, "disagree": 0}, "on_each_pair's_order": {"agree": 0, "disagree": 0, "too_close_to_tell": 1}}, "HSE06 against r²SCAN": {"on_each_member's_sign": {"agree": 2, "disagree": 0}, "on_each_pair's_order": {"agree": 0, "disagree": 0, "too_close_to_tell": 1}, "mean_difference": 0.01, "mean_absolute_difference_as_percent_of_the_mean_size": 0.0, "mean_absolute_difference_in_changes_between_members_as_percent_of_their_mean_size": null}, "PBEsol against r²SCAN": {"on_each_member's_sign": {"agree": 2, "disagree": 0}, "on_each_pair's_order": {"agree": 0, "disagree": 0, "too_close_to_tell": 1}, "mean_difference": -0.025, "mean_absolute_difference_as_percent_of_the_mean_size": 0.0, "mean_absolute_difference_in_changes_between_members_as_percent_of_their_mean_size": null}}}, {"quantity": "shift from the substrate's own line, of a surface atom that the species has changed, in eV", "methods_and_checks": ["Plane-wave PAW DFT in VASP 6.6.1, as the difference of total energies with and without a core hole, corrected on a surface for the hole's periodic images. Each functional takes the same structure, which r²SCAN+rVV10 in our DFT code relaxed, mostly from a learned potential's proposal. Each element's binding energies are tied to one measured line, so the functionals' agreement on their size shows little, and it's their changes between members that test them. The runs have a frozen core, and on our test molecules r²SCAN's 2p shifts of Al, Si, P and S were on average 6 to 7% larger than all-electron PySCF's, by up to 0.6 eV, and some metals' were off by as large a share or more. A small shift whose initial- and final-state parts nearly cancel can be off by a larger one. A member with unlike atoms of an element gives the sort that its note names. Unless the quantity names an element, that atom can be of another element from one member to the next, as the one that binds comes first. Outside metals each face has its own zero, its vacuum level, so a change of binding energy between faces includes that of their potentials, and spectra wouldn't show it as it stands. Members can differ in their site and coverage, and their own records have the known errors."], "members": [{"member": "SiMe3Cl", "note": "2p3/2 of surface Ga bonded to 3 O, and to Cl of the species; the mean of 1 at 0.10 and 1 at 0.89 in r²SCAN; its sort is unchecked against measurements", "r²SCAN": 0.5, "HSE06": 0.49, "PBEsol": 0.5}, {"member": "SiCl4", "note": "2p3/2 of surface Ga bonded to 3 O, and to Cl of the species; its sort is unchecked against measurements", "r²SCAN": 0.42, "HSE06": 0.42, "PBEsol": 0.42}], "agreement": {"margin": 0.1, "all methods": {"on_each_member's_sign": {"agree": 2, "disagree": 0}, "on_each_pair's_order": {"agree": 0, "disagree": 0, "too_close_to_tell": 1}}, "HSE06 against r²SCAN": {"on_each_member's_sign": {"agree": 2, "disagree": 0}, "on_each_pair's_order": {"agree": 0, "disagree": 0, "too_close_to_tell": 1}, "mean_difference": -0.005, "mean_absolute_difference_as_percent_of_the_mean_size": 1.1, "mean_absolute_difference_in_changes_between_members_as_percent_of_their_mean_size": null}, "PBEsol against r²SCAN": {"on_each_member's_sign": {"agree": 2, "disagree": 0}, "on_each_pair's_order": {"agree": 0, "disagree": 0, "too_close_to_tell": 1}, "mean_difference": 0.0, "mean_absolute_difference_as_percent_of_the_mean_size": 0.0, "mean_absolute_difference_in_changes_between_members_as_percent_of_their_mean_size": null}}}]}